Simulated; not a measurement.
{"formula": "Ba3Au4Si4", "space_group": "C2/m", "property": "orbital make-up of the electronic states", "method": {"name": "r²SCAN, with Löwdin's projections of the states", "program": "our DFT code", "known_error": "In our tests on 61 crystals, our DFT code and VASP agreed within 0.05 eV on a centre and 1 point on a share nine times in ten, but another choice of orbitals often changes a share by 10 to 60% of itself, and typically moves a centre by 0.1 eV, or by 0.3 for an early metal's d and 0.7 for a metal's p."}, "notes": ["Our DFT code projects the states on free atoms' orbitals, made orthogonal by Löwdin's method, and our own script averages over energy, so counts and shares are approximate.", "A shell's centre is the mean energy of the middle 80% of its filled states, over all its element's atoms, and its marks are the means around their 10% and 90% points. Its count includes its share of the bonds, so a formally empty shell has one too.", "Energies are from the Fermi level, and states are counted down to −12 eV, or −17 for Ba 5p and Si 3p. A shell may have gaps between its marks, so its centre is a mean and needn't be a level. Weight in a distant band can pull a mark far out, and the centre too.", "Densities of states are of both spins, and are converged to about 5%, except beside narrow peaks and in dips. Those at the Fermi level are averaged over about 0.1 eV, so beside a steep edge they take in its tail.", "The rest of the states lies in shells that aren't named, such as most elements' outer s, or in no orbital, as between the atoms. Most metals' empty p shells aren't projected on, so their neighbours' counts and shares take in part of that weight.", "The empty d shell of Ba is projected on for the shares, and not for the counts.", "The d shell of Ba is wide enough to take in part of the neighbours' states, so its weight at the Fermi level can be too high.", "These states are calculated without spin–orbit coupling, which would split Au 5d and Ba 5p."], "values": {"filled_shells": {"Ba 5p": {"electrons_per_atom": 6.0, "centre_eV": -13.41, "lower_mark_eV": -13.7, "upper_mark_eV": -12.5}, "Au 5d": {"electrons_per_atom": 9.6, "centre_eV": -4.97, "lower_mark_eV": -6.1, "upper_mark_eV": -3.7}, "Si 3p": {"electrons_per_atom": 3.4, "centre_eV": -2.68, "lower_mark_eV": -6.5, "upper_mark_eV": -0.3}}, "states_at_the_fermi_level_per_eV_per_atom": 0.49, "mean_states_per_eV_per_atom_in_ranges_from_the_fermi_level": {"−1.5 to 0 eV": 0.52, "−0.3 to 0 eV": 0.66, "0 to 0.3 eV": 0.44, "0 to 1.5 eV": 0.4}, "shares_at_the_fermi_level_percent": {"Si 3p": 48, "Ba 5d": 30, "Au 5d": 9, "the rest": 13}, "states_at_the_fermi_level_per_eV_per_atom_of_its_element": {"Ba 5d": 0.55, "Au 5d": 0.13, "Si 3p": 0.65}}, "structure": {"cell": {"a": 25.471, "b": 4.461, "c": 4.812, "beta": 100.89}, "sites": [["Ba", "2a", 0, 0, 0], ["Ba", "4i", 0.352, 0, 0.8501], ["Au", "4i", 0.098, 0, 0.594], ["Au", "4i", 0.2514, 0, 0.2239], ["Si", "4i", 0.2001, 0, 0.6792], ["Si", "4i", 0.4525, 0, 0.4497]], "relaxed_in": "r²SCAN", "starting_structure": "a calculated one from the Alexandria database"}, "ground_state": {"method": "r²SCAN", "program": "our DFT code", "energy_above_hull_meV_per_atom": 55, "magnetic_order": "none"}, "notes_on_the_results": {"notes": ["Within 1.5 eV of the Fermi level the density of states, per eV and atom and averaged over about 0.1 eV, is highest (0.71) at −0.20 eV. It stays above half of that from −2.38 to +0.72 eV, which reaches beyond those 1.5 eV. Within 1.5 eV of the Fermi level it is lowest (0.32) at the upper end of that range."]}, "run_times": {"this_property": ["Our DFT code, r²SCAN single point with density of states, 2 runs (11 atoms, 8×8×8 k-mesh, 3,150-point k-mesh for the density of states): 1.7 to 1.8 min each on 16 vCPUs (AMD EPYC).", "Of these, the runs added for the analysis of the shells (methods run: r²SCAN) used 29 vCPU-minutes.", "Of these, the runs added for the analysis of the Fermi level (methods run: r²SCAN) used 27 vCPU-minutes.", "A calculation may also rest on runs that weren't added for it."]}}